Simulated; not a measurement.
{"material": "amorphous Si₆₈Al₂₃Ca₉ oxide", "family": "silicate glasses and oxynitrides", "design": {"base": "Si", "second": "Al", "second_percent": 23, "third": "Ca", "third_percent": 9, "fourth": null, "fourth_percent": 0, "nitrogen": 0}, "nominal_atomic_percent": {"Al": 8.23, "Ca": 3.22, "O": 64.22, "Si": 24.33}, "method": "One cell of this glass, which learned potentials quenched from the melt and DFT then relaxed. One cell's values scatter about the glass's. Springs kept the hot anions from pairing. So fast a quench leaves more disorder than a real glass has, and the composition may really crystallise or unmix. VASP then calculated the cells in r²SCAN+rVV10 at one k-point, without spin. A cell counts as relaxed if no force is over 0.15 eV/Å. A learned potential proposes how the ions follow a strain or a field, and directions in which it slides are pinned. That can leave one cell's modulus a fifth too high. The moduli are Voigt's averages, an upper bound. Neighbours are counted within 1.32 times the cation's usual distance to its three nearest anions, and their means are over the cations. The mean bond length averages each kind of bond's median. The formation energy is from the elements' crystals and molecules, whose runs had their own cutoff and k-meshes, with no correction. The electrons' responses are plain r²SCAN's. The spectrum is of independent electrons on a finer mesh, with the empty bands raised by HSE06's shift. Tauc's line is fitted where α is 30,000 to 200,000 per cm, and no gap is given where it ends well below the cells' lowest transitions. The index is at 633 nm, from ε∞ in a finite field, with that spectrum's dispersion.", "check_against_measurements": {"summary": "Against measurements on dense films and bulk glasses of oxides and oxynitrides, this method's mean error, and its root-mean-square error in a change, were: density 1% low and 5% (45 cases); Young's modulus 18% low and 21% (29 cases); index 1% high and 3% (34 cases); dielectric constant κ 3% low and 37% (76 cases); Tauc gap 13% low and 23% (31 cases, and 1 with no value). Over amorphous materials of all sorts, they were 1% high and 2% for 50 bond lengths, and 1% high and 13% for 53 coordination numbers. No formation energy or thermal conductivity was compared.", "properties": {"density": {"bar": "met", "least_change_taken_as_resolved": "12%"}, "Young's modulus": {"bar": "missed, with an error in a change of 21% (23% among films), against a bar of 11% and 64% for predicting no change", "least_change_taken_as_resolved": "26%"}, "refractive index": {"bar": "missed, with an error in a change of 4.1% among films, against a bar of 3.5% and 19% for predicting no change", "least_change_taken_as_resolved": "7%"}, "dielectric constant κ": {"bar": "missed, with an error in a change of 37% (45% among films), against a bar of 15% and 90% for predicting no change", "least_change_taken_as_resolved": "45%"}, "Tauc gap": {"bar": "missed, with an error in a change of 23%, against a bar of 9% and 39% for predicting no change", "least_change_taken_as_resolved": "26%"}, "mean bond length": {"bar": "missed, with an error in a change of 2.7% among films, against a bar of 2% and 22% for predicting no change", "least_change_taken_as_resolved": "4%"}, "mean coordination number": {"bar": "missed, with an error in a change of 13% (15% among films), against a bar of 10% and 69% for predicting no change", "least_change_taken_as_resolved": "17%"}}}, "atoms_in_the_cell": {"Al": 8, "Ca": 4, "O": 64, "Si": 24}, "density_g_per_cm3": 2.516, "youngs_modulus_gpa": 72.933, "mean_coordination": 4.306, "mean_bond_length_angstrom": 1.797, "formation_energy_ev_per_atom": -3.046, "static_dielectric_constant": 5.626, "refractive_index": 1.539, "tauc_gap_ev": 6.726, "bulk_modulus_gpa": 43.374, "shear_modulus_gpa": 29.896, "electronic_dielectric_constant": 2.34, "hse06_gap_between_levels_at_gamma_ev": 5.394, "failures": [], "structure_from_the_learned_potential": {"cubic_cell_side_angstrom": 11.136, "positions_angstrom": {"Al": [[7.011, 5.572, 7.493], [3.527, 3.076, 9.148], [5.609, 10.242, 1.207], [2.463, 1.357, 4.235], [2.226, 8.859, 9.686], [5.68, 5.725, 3.656], [4.372, 8.478, 3.794], [4.11, 6.465, 6.21]], "Ca": [[11.069, 2.89, 4.419], [9.317, 4.315, 1.733], [5.072, 7.855, 8.849], [9.732, 4.135, 8.169]], "O": [[3.059, 7.279, 9.954], [0.326, 3.95, 6.518], [4.998, 2.354, 1.262], [2.888, 5.147, 5.79], [9.957, 10.774, 9.846], [3.036, 9.108, 4.622], [9.604, 4.705, 4.018], [9.568, 8.976, 7.905], [10.624, 0.236, 7.45], [9.624, 4.846, 10.656], [2.278, 5.92, 0.962], [6.96, 4.798, 4.233], [8.202, 4.713, 6.461], [7.975, 10.866, 8.053], [3.356, 1.353, 9.526], [4.927, 7.025, 4.695], [3.028, 4.468, 10.089], [0.382, 6.578, 10.182], [5.765, 0.922, 7.113], [5.244, 3.246, 9.161], [10.411, 9.368, 0.76], [1.118, 8.321, 8.468], [6.609, 0.835, 3.981], [7.438, 4.684, 8.954], [1.036, 1.083, 3.106], [7.614, 2.538, 2.305], [3.613, 0.758, 2.92], [0.008, 0.824, 0.643], [9.017, 7.431, 10.05], [7.135, 2.98, 11.064], [1.389, 10.027, 10.62], [1.169, 1.019, 5.557], [5.538, 9.654, 2.957], [3.534, 10.465, 6.966], [1.594, 5.736, 7.925], [2.189, 3.215, 4.152], [3.413, 7.9, 6.92], [2.315, 2.062, 0.999], [6.759, 0.397, 1.113], [5.322, 5.958, 7.322], [4.779, 6.13, 0.139], [5.437, 10.154, 5.42], [1.201, 9.586, 6.309], [5.586, 8.643, 0.466], [10.039, 6.811, 1.278], [4.319, 4.679, 3.498], [3.869, 1.349, 5.34], [5.811, 0.164, 9.565], [7.551, 2.127, 8.684], [3.774, 9.718, 9.461], [1.074, 7.978, 2.2], [4.175, 0.012, 0.494], [3.743, 7.659, 2.225], [10.232, 10.422, 5.172], [2.686, 3.311, 7.661], [9.875, 8.832, 3.142], [8.463, 2.592, 4.793], [7.57, 7.216, 7.856], [9.081, 0.465, 3.228], [10.227, 6.51, 7.95], [7.81, 9.637, 4.351], [11.063, 3.098, 1.983], [2.028, 5.92, 3.545], [6.169, 6.727, 2.308]], "Si": [[7.978, 1.608, 3.6], [10.023, 6.369, 10.808], [8.332, 4.307, 4.875], [3.201, 5.865, 10.763], [0.324, 10.93, 6.103], [3.691, 1.387, 1.485], [5.165, 7.268, 1.21], [9.549, 10.532, 8.319], [6.766, 0.742, 8.354], [4.599, 0.274, 6.196], [6.768, 3.33, 9.504], [9.315, 10.12, 3.93], [4.19, 0.079, 9.906], [11.07, 10.558, 11.012], [9.027, 7.571, 8.426], [6.581, 2.012, 1.108], [10.638, 8.241, 1.857], [0.621, 6.827, 8.576], [0.803, 1.793, 1.686], [1.777, 4.407, 6.989], [2.206, 6.847, 2.247], [6.413, 10.397, 4.188], [2.876, 4.636, 4.15], [2.762, 9.236, 6.215]]}}, "structure_relaxed_by_dft": {"cubic_cell_side_angstrom": 11.103, "positions_angstrom": {"Al": [[6.99, 5.554, 7.471], [3.515, 3.053, 9.107], [5.603, 10.2, 1.203], [2.456, 1.351, 4.215], [2.228, 8.832, 9.652], [5.672, 5.702, 3.645], [4.344, 8.45, 3.773], [4.089, 6.446, 6.187]], "Ca": [[11.03, 2.873, 4.409], [9.287, 4.31, 1.726], [5.073, 7.825, 8.816], [9.709, 4.099, 8.191]], "O": [[3.049, 7.25, 9.926], [0.317, 3.93, 6.497], [4.985, 2.347, 1.263], [2.877, 5.126, 5.758], [9.9, 10.747, 9.821], [3.014, 9.095, 4.592], [9.567, 4.684, 4.006], [9.546, 8.956, 7.871], [10.607, 0.26, 7.447], [9.608, 4.827, 10.621], [2.269, 5.879, 0.956], [6.916, 4.769, 4.282], [8.201, 4.683, 6.476], [7.953, 10.854, 7.998], [3.337, 1.34, 9.492], [4.901, 7.004, 4.67], [2.994, 4.431, 10.046], [0.392, 6.567, 10.148], [5.734, 0.949, 7.1], [5.229, 3.231, 9.142], [10.366, 9.357, 0.771], [1.126, 8.301, 8.428], [6.579, 0.834, 3.985], [7.411, 4.703, 8.955], [1.025, 1.057, 3.09], [7.589, 2.546, 2.319], [3.601, 0.732, 2.911], [11.098, 0.844, 0.621], [8.994, 7.414, 10.017], [7.128, 2.979, 11.042], [1.377, 10.0, 10.577], [1.181, 1.028, 5.541], [5.517, 9.617, 2.955], [3.497, 10.453, 6.945], [1.602, 5.713, 7.893], [2.173, 3.201, 4.115], [3.4, 7.883, 6.892], [2.306, 2.059, 0.997], [6.752, 0.393, 1.118], [5.299, 5.933, 7.295], [4.769, 6.078, 0.131], [5.417, 10.125, 5.432], [1.173, 9.554, 6.281], [5.576, 8.604, 0.458], [10.014, 6.798, 1.278], [4.303, 4.673, 3.454], [3.866, 1.367, 5.308], [5.805, 0.175, 9.541], [7.543, 2.144, 8.661], [3.778, 9.676, 9.429], [1.09, 7.972, 2.169], [4.17, 0.003, 0.493], [3.747, 7.615, 2.208], [10.173, 10.438, 5.18], [2.693, 3.286, 7.612], [9.875, 8.799, 3.166], [8.445, 2.571, 4.808], [7.538, 7.201, 7.828], [9.043, 0.457, 3.203], [10.196, 6.482, 7.922], [7.782, 9.601, 4.348], [11.028, 3.099, 1.992], [2.007, 5.905, 3.531], [6.182, 6.67, 2.282]], "Si": [[7.951, 1.602, 3.604], [10.001, 6.355, 10.775], [8.307, 4.287, 4.887], [3.188, 5.826, 10.721], [0.323, 10.916, 6.094], [3.68, 1.374, 1.479], [5.167, 7.22, 1.194], [9.519, 10.511, 8.287], [6.75, 0.76, 8.326], [4.574, 0.291, 6.182], [6.75, 3.339, 9.489], [9.287, 10.09, 3.929], [4.183, 0.073, 9.874], [11.024, 10.534, 10.975], [9.0, 7.552, 8.389], [6.571, 2.009, 1.115], [10.614, 8.226, 1.859], [0.627, 6.806, 8.538], [0.794, 1.79, 1.677], [1.778, 4.384, 6.954], [2.202, 6.823, 2.228], [6.384, 10.36, 4.19], [2.864, 4.62, 4.117], [2.739, 9.215, 6.189]]}}, "run_times": ["melt and quench on the learned potential PET-MAD-S 1.6 (with VASP's single points, to correct its pressure), 6 runs (98 to 100 atoms): 5,400 to 10,472 s each on 4 vCPUs (AMD EPYC, Intel Xeon).", "r²SCAN+rVV10 relaxation in VASP, 6 runs (98 to 100 atoms): 265 to 1,261 s each on 16 vCPUs (AMD EPYC).", "r²SCAN response to a field in VASP, 4 runs (98 to 100 atoms): 723 to 1,769 s each on 16 vCPUs (AMD EPYC, Intel Xeon).", "r²SCAN+rVV10 force constants in VASP, 4 runs (98 to 100 atoms): 626 to 726 s each on 16 vCPUs (AMD EPYC, Intel Xeon).", "r²SCAN+rVV10 elastic constants in VASP, 6 runs (98 to 100 atoms): 734 to 1,956 s each on 16 vCPUs (AMD EPYC, Intel Xeon).", "HSE06 levels in VASP, 4 runs (98 to 100 atoms): 108 to 182 s each on 16 vCPUs (AMD EPYC, Intel Xeon).", "r²SCAN optical spectrum in VASP, 4 runs (98 to 100 atoms): 353 to 543 s each on 16 vCPUs (AMD EPYC, Intel Xeon).", "r²SCAN response to a field in VASP (again, by damped steps, as the Born charges had missed their sum rule), 2 runs (98 atoms): 1,464 to 1,921 s each on 16 vCPUs (Intel Xeon)."]}